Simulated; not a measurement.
{"formula": "Cu3VS4", "space_group": "P-43m", "property": "the optical frequencies, with the atoms that move in each", "method": {"name": "lattice dynamics at Γ, starting from the crystal as relaxed in HSE06+D3", "program": "our DFT code", "run_in": "HSE06+D3", "as_run": ["Our DFT code calculated the vibrations at Γ by perturbation theory in HSE06+D3, for the relaxed crystal. The force constants come from a coarser k-mesh than usual, and are corrected by the change that r²SCAN shows between the two."], "in_general": "The harmonic frequencies at the zone centre of the primitive cell are calculated in the ground state's own method and magnetic order, for a metal or an insulator. They leave out the longitudinal shift, anharmonicity and the rest of the zone, so they can't show that a crystal is stable. Against 15 or more crystals' measurements, r²SCAN's and HSE06's highest frequency was typically 2 or 3% off, more if soft. Our DFT code gives the force constants, or VASP the forces on displaced atoms, from which our own scripts take them. The scripts impose the crystal's symmetry and the acoustic sum rule, and find the modes."}, "notes": ["Our DFT code calculated the vibrations at Γ by perturbation theory in HSE06+D3, for the relaxed crystal. The force constants come from a coarser k-mesh than usual, and are corrected by the change that r²SCAN shows between the two."], "values": {"lowest_optical_vibration_at_Γ_in_cm⁻¹": 86, "highest_vibration_at_Γ_without_the_longitudinal_shift_in_cm⁻¹": 467}, "structure": {"cell": {"a": 5.315}, "sites": [["Cu", "3c", 0, 0.5, 0.5], ["V", "1b", 0.5, 0.5, 0.5], ["S", "4e", 0.2626, 0.2626, 0.2626]], "relaxed_in": "HSE06+D3", "starting_structure": "a measured one from the Crystallography Open Database"}, "notes_on_the_results": {"notes": ["Optical vibrations at Γ in cm⁻¹, each with the element that has the largest share of its kinetic energy: 86 (×3, 82% Cu), 169 (×3, 91% Cu), 223 (×3, 38% Cu), 299 (×3, 82% S), 316 (×3, 82% S), 330 (×2, 100% S), 409 (100% S), 467 (×3, 52% V). In a polar crystal these are the transverse frequencies.", "Each element's frequency in cm⁻¹, if one of its atoms moved in every primitive cell, all in step, with the other atoms held, as a root mean square over sites and directions: Cu 173, V 360 and S 317. The root mean square of all the frequencies at Γ, with the three acoustic ones as zero, is 279 cm⁻¹."]}, "run_times": {"this_calculation": ["Our DFT code, HSE06+D3 DFPT Γ-point phonons with their ground state (8 atoms, 54 k-points): 2.7 min on 16 vCPUs (AMD EPYC).", "Our DFT code, r²SCAN DFPT Γ-point phonons with their ground state (8 atoms, 54 k-points): 50 s on 4 vCPUs (AMD EPYC).", "Our DFT code, r²SCAN DFPT Γ-point phonons with their ground state (8 atoms, 5×5×5 k-mesh): 36 s on 16 vCPUs (AMD EPYC).", "Together these used 56 vCPU-minutes."]}}